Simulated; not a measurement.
{"formula": "Ba2MnHfSe5", "space_group": "Cmc2_1", "property": "orbital make-up of the electronic states", "method": {"name": "r²SCAN+rVV10, with Löwdin's projections of the states", "program": "our DFT code", "known_error": "In our tests on 61 crystals, our DFT code and VASP agreed within 0.05 eV on a centre and 1 point on a share nine times in ten, but another choice of orbitals often changes a share by 10 to 60% of itself, and typically moves a centre by 0.1 eV, or by 0.3 for an early metal's d and 0.7 for a metal's p."}, "notes": ["Our DFT code projects the states on free atoms' orbitals, made orthogonal by Löwdin's method, and our own script averages over energy, so counts and shares are approximate.", "A shell's centre is the mean energy of the middle 80% of its filled states, over all its element's atoms, and its marks are the means around their 10% and 90% points. Its count includes its share of the bonds, so a formally empty shell has one too.", "Energies are from the valence-band top, and states are counted down to −12 eV, or −17 for Ba 5p, Hf 5d and Se 4p. A shell may have gaps between its marks, so its centre is a mean and needn't be a level. Weight in a distant band can pull a mark far out, and the centre too.", "The shares of the highest filled and the lowest empty state are means over any states that are degenerate with them. Those within 0.3 eV can differ, since a flatter band nearby can outweigh that state.", "The rest of the states lies in shells that aren't named, such as most elements' outer s, or in no orbital, as between the atoms. Most metals' empty p shells aren't projected on, so their neighbours' counts and shares take in part of that weight.", "The empty d shell of Ba is projected on for the shares, and not for the counts.", "The d shell of Ba is wide enough to take in part of the neighbours' states, so its weight in the filled states can be too high.", "These states are calculated without spin–orbit coupling, which would split Ba 5p, Hf 5d and Se 4p.", "The remaining notes are on the crystal's structure and ground state.", "Without a U, the gap in r²SCAN+rVV10 of a compound with moments on an open d shell can be several times too narrow.", "r²SCAN+rVV10 can choose the wrong magnetic order, or give one to a crystal that really has none."], "values": {"filled_shells": {"Ba 5p": {"electrons_per_atom": 6.0, "centre_eV": -12.44, "lower_mark_eV": -13.2, "upper_mark_eV": -11.4}, "Mn 3d": {"electrons_per_atom": 5.3, "centre_eV": -2.37, "lower_mark_eV": -3.5, "upper_mark_eV": -0.5}, "Hf 5d": {"electrons_per_atom": 2.6, "centre_eV": null, "lower_mark_eV": null, "upper_mark_eV": -1.5}, "Se 4p": {"electrons_per_atom": 5.0, "centre_eV": -2.11, "lower_mark_eV": -3.8, "upper_mark_eV": -0.6}}, "shares_within_0.3_eV_of_the_valence_band_top_percent": {"Se 4p": 68, "Mn 3d": 22, "Ba 5d": 4, "Hf 5d": 2, "the rest": 4}, "shares_within_0.3_eV_of_the_conduction_band_bottom_percent": {"Hf 5d": 67, "Ba 5d": 12, "Se 4p": 8, "Mn 3d": 2, "the rest": 11}, "shares_of_the_highest_filled_state_percent": {"Se 4p": 72, "Mn 3d": 20, "Ba 5d": 3, "Hf 5d": 1, "the rest": 3}, "shares_of_the_lowest_empty_state_percent": {"Hf 5d": 64, "Ba 5d": 17, "Se 4p": 5, "Mn 3d": 2, "the rest": 11}}, "structure": {"cell": {"a": 4.145, "b": 18.507, "c": 13.122}, "sites": [["Ba", "4a", 0, 0.1116, 0], ["Ba", "4a", 0, 0.1272, 0.3743], ["Mn", "4a", 0, 0.4386, 0.2429], ["Hf", "4a", 0, 0.2077, 0.6676], ["Se", "4a", 0, 0.0624, 0.6364], ["Se", "4a", 0, 0.2866, 0.0337], ["Se", "4a", 0, 0.3052, 0.3081], ["Se", "4a", 0, 0.3475, 0.6835], ["Se", "4a", 0, 0.5006, 0.4074]], "relaxed_in": "r²SCAN+rVV10", "starting_structure": "a calculated one from the Alexandria database"}, "ground_state": {"method": "r²SCAN+rVV10", "program": "our DFT code", "energy_above_hull_meV_per_atom": 34, "magnetic_order": "antiferromagnetic"}, "notes_on_the_results": {"notes": ["Part of Hf 5d lies far down, among the s bands, which pull its lower mark down to −10.3 eV, and can pull its centre too, which comes out at −3.35 eV, so neither is given as a value.", "The highest energy at which Ba 5p holds most of the states is −12.07 eV, with no empty range between that and the next filled states."]}, "run_times": {"this_property": ["Our DFT code, r²SCAN+rVV10 single point with density of states, 2 runs (36 atoms, 48 k-points, 210-point k-mesh for the density of states, spin-polarised): 14 min each on 16 vCPUs (AMD EPYC).", "Of these, the runs added for the analysis of the shells (methods run: r²SCAN+rVV10) used 3.8 vCPU-hours.", "Of these, the runs added for the analysis of the band edges (methods run: r²SCAN+rVV10) used 3.6 vCPU-hours.", "A calculation may also rest on runs that weren't added for it."]}}